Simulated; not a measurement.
{"formula": "C8H30N4O24Sc2", "space_group": "P-1", "property": "relaxed structure and formation energy", "method": {"name": "r²SCAN+rVV10", "program": "dft", "known_error": "On molecular and organic crystals with hydrogen in our tests, none with a Hubbard U, it put 14 formation energies 0.1 eV per atom below their measured enthalpies, and made volumes 5% too small, on average. Its competing phases and elements may have used any of our builds. Put on one zero, their energies agreed within 0.13 meV per atom in nine of ten, but about one magnetic run in fifty ended in another state."}, "notes": ["The hull is built from a list of measured and predicted phases of these elements, in the same method. Most of those were relaxed by a learned potential and then loosely by DFT, which in a few left the potential's cell as it was.", "In our tests the cohesive energies of 22 transition metals missed by 0.4 eV per atom on average, and a compound carries its elements' errors in proportion.", "The formation energy leaves out zero-point energy, which matters with so much hydrogen.", "The cohesive energy is relative to free atoms, and not to free molecules.", "An organic compound can lie far above the hull and still keep, since its bonds change only over high barriers.", "The groups are judged by their atoms' distances, and leave out bonds to metals.", "A label such as N1 counts that element's sites, in the structure's order.", "Our list of phases has no other structure of this formula, so none was compared.", "In a crystal of molecules, the gap in r²SCAN+rVV10 was typically 35 to 45% narrower than by G₀W₀ in our tests."], "structure": {"cell": {"a": 7.513, "b": 9.183, "c": 9.665, "alpha": 85.24, "beta": 83.2, "gamma": 69.34}, "sites": [["N", "2i", 0.0321, 0.2437, 0.1277], ["N", "2i", 0.2708, 0.1453, 0.7972], ["H", "2i", 0.0111, 0.6178, 0.1794], ["H", "2i", 0.0993, 0.8565, 0.4059], ["H", "2i", 0.0806, 0.5239, 0.5993], ["H", "2i", 0.1294, 0.7888, 0.5824], ["H", "2i", 0.1826, 0.5979, 0.2663], ["H", "2i", 0.1796, 0.9601, 0.0817], ["H", "2i", 0.2326, 0.3545, 0.3797], ["H", "2i", 0.2634, 0.2596, 0.5465], ["H", "2i", 0.3183, 0.509, 0.6177], ["H", "2i", 0.3697, 0.9139, 0.4648], ["H", "2i", 0.3932, 0.8913, 0.1147], ["H", "2i", 0.3807, 0.3784, 0.8761], ["H", "2i", 0.4122, 0.869, 0.8259], ["H", "2i", 0.4399, 0.7348, 0.7223], ["H", "2i", 0.455, 0.7534, 0.3527], ["Sc", "2i", 0.3039, 0.6524, 0.9945], ["C", "2i", 0.1941, 0.7712, 0.4745], ["C", "2i", 0.222, 0.504, 0.5431], ["C", "2i", 0.2967, 0.3484, 0.4768], ["C", "2i", 0.3863, 0.791, 0.4563], ["O", "2i", 0.0012, 0.8434, 0.9552], ["O", "2i", 0.0893, 0.6192, 0.8662], ["O", "2i", 0.1517, 0.5834, 0.1732], ["O", "2i", 0.1679, 0.1016, 0.7335], ["O", "2i", 0.1679, 0.1968, 0.1967], ["O", "2i", 0.2109, 0.6208, 0.4334], ["O", "2i", 0.2304, 0.2883, 0.8172], ["O", "2i", 0.2838, 0.8624, 0.0984], ["O", "2i", 0.4038, 0.765, 0.8205], ["O", "2i", 0.4212, 0.0488, 0.8427], ["O", "2i", 0.4495, 0.4381, 0.91], ["O", "2i", 0.5014, 0.6966, 0.5603]], "relaxed_in": "r²SCAN+rVV10", "before_relaxation": {"source": "a measured one from the Crystallography Open Database", "space_group": "P-1", "cell": {"a": 7.571, "b": 9.235, "c": 9.862, "alpha": 85.5, "beta": 84.87, "gamma": 69.54}, "sites": [["N", "2i", 0.027, 0.2413, 0.1334], ["N", "2i", 0.2677, 0.1446, 0.7964], ["H", "2i", 0.042, 0.614, 0.167], ["H", "2i", 0.104, 0.8417, 0.4142], ["H", "2i", 0.1072, 0.5154, 0.5838], ["H", "2i", 0.144, 0.7727, 0.5671], ["H", "2i", 0.191, 0.591, 0.245], ["H", "2i", 0.2, 0.941, 0.076], ["H", "2i", 0.2361, 0.3468, 0.392], ["H", "2i", 0.2804, 0.2629, 0.5399], ["H", "2i", 0.3209, 0.5012, 0.6046], ["H", "2i", 0.3531, 0.9049, 0.4682], ["H", "2i", 0.385, 0.882, 0.107], ["H", "2i", 0.4036, 0.355, 0.8665], ["H", "2i", 0.41, 0.846, 0.829], ["H", "2i", 0.424, 0.737, 0.741], ["H", "2i", 0.4424, 0.7652, 0.3679], ["Sc", "2i", 0.306, 0.6531, 0.9912], ["C", "2i", 0.1962, 0.7635, 0.4712], ["C", "2i", 0.2338, 0.497, 0.537], ["C", "2i", 0.305, 0.3414, 0.4741], ["C", "2i", 0.3779, 0.7934, 0.4588], ["O", "2i", 0.0079, 0.8421, 0.9508], ["O", "2i", 0.0937, 0.6228, 0.8589], ["O", "2i", 0.1592, 0.5875, 0.1656], ["O", "2i", 0.1623, 0.0993, 0.7375], ["O", "2i", 0.1632, 0.1925, 0.2011], ["O", "2i", 0.2243, 0.6116, 0.4285], ["O", "2i", 0.226, 0.2866, 0.8171], ["O", "2i", 0.2895, 0.861, 0.0912], ["O", "2i", 0.4047, 0.7619, 0.8211], ["O", "2i", 0.4217, 0.0507, 0.8366], ["O", "2i", 0.4441, 0.437, 0.9158], ["O", "2i", 0.4968, 0.704, 0.5629]]}}, "values": {"formation_energy_eV_per_atom": -0.839, "energy_above_hull_meV_per_atom": 382, "cohesive_energy_eV_per_atom": 4.19, "band_gap_eV": 3.88, "gap_is_direct": false, "least_direct_gap_eV": 3.91, "density_g_per_cm3": 1.76, "volume_Å3_per_atom": 9.1, "magnetic_order": "none", "covalent_groups_of_non_metals_per_formula_unit": {"NO3": 4, "H2O": 6, "C8H16O4": 1, "OH": 2}, "dimensions_of_bonding": 0, "is_polar": false, "nearest_neighbours_Å": {"H–O": 0.97, "H–C": 1.09, "N–O": 1.21, "C–O": 1.43, "Sc–O": 2.04}, "neighbours": {"N1 and N2": "3 O at 1.21 to 1.28 Å", "H1, H5, H13 and H14": "1 O at 0.99 Å, facing 1 O at 1.61 to 1.71 Å (O–H···O 169 to 177°)", "H2, H3, H4, H7, H8, H9, H10 and H15": "1 C at 1.09 to 1.10 Å", "H6, H11 and H12": "1 O at 0.97 to 0.98 Å, facing 1 O at 1.77 to 1.87 Å (O–H···O 173 to 175°)", "Sc": "7 O at 2.04 to 2.38 Å [ScO₇ pentagonal bipyramid]", "C1, C2, C3 and C4": "2 H at 1.09 to 1.10 Å (108 to 109° apart), 1 O at 1.43 Å and 1 C at 1.51 Å (O–C–C 107 to 110°)", "O1 and O2": "1 N at 1.27 to 1.28 Å and 1 Sc at 2.26 to 2.38 Å (N–O–Sc 92 to 98°)", "O3, O8 and O9": "2 H at 0.98 to 0.99 Å (105 to 108° apart) and 1 Sc at 2.10 to 2.20 Å", "O4, O5, O7 and O10": "1 N at 1.21 to 1.27 Å", "O6 and O12": "2 C at 1.43 Å (115 to 116° apart)", "O11": "1 H at 0.97 Å and 2 Sc at 2.04 and 2.07 Å (Sc–O–Sc 106°)"}, "shortest_distances_of_other_pairs_Å": {"Sc–Sc": 3.28}, "lowest_mixture_of_other_formulas": [{"formula": "NH4HCO3", "space_group": "Pccn", "share_of_atoms": 0.588, "formation_energy_eV_per_atom": -0.965, "structure_is_from": "the Materials Project"}, {"formula": "Sc2(CO3)(OH)4", "space_group": "P2_1/c", "share_of_atoms": 0.206, "formation_energy_eV_per_atom": -2.195, "structure_is_by_analogy": true}, {"formula": "H2O", "space_group": "R-3", "share_of_atoms": 0.132, "formation_energy_eV_per_atom": -1.067, "structure_is_from": "the Materials Project"}, {"formula": "CO2", "space_group": "Pa-3", "share_of_atoms": 0.044, "formation_energy_eV_per_atom": -1.384, "structure_is_from": "the Materials Project"}, {"formula": "C", "share_of_atoms": 0.029}], "energy_above_that_mixture_meV_per_atom": 382}, "measured": ["Measured at 120 K: a = 7.571 Å, b = 9.235 Å, c = 9.862 Å, α = 85.50°, β = 84.87° and γ = 69.54° (Brown et al., Dalton Transactions, 2003; COD 7012364). The relaxed volume is 3.7% smaller. In the measured cell, the relaxed fractional coordinates put every atom but H within 0.12 Å of its measured place, and every H within 0.25 Å. A measured place of H is often rough, above all where it was found with X-rays, which hardly see H and put it too near the atom that it is bonded to."], "notes_on_the_results": {"notes": ["DFT reaches this structure both by itself and after a learned potential has taken the relaxation's first steps. No distortion of lower symmetry was looked for, except any that an order of spins or orbitals brings, so the crystal may be unstable against one.", "Through its 3 O, N1 shares an edge with 1 Sc. Through its 3 O, N2 shares no corner. Through its 7 O, Sc shares edges with 1 N and 1 Sc. That count leaves out C.", "The strongest bonds, judged by their lengths, form separate Sc₂N₂H₁₄O₁₄, C₈H₁₆O₄ and NO₃ groups, and the shortest contact between those is H–O at 1.61 Å. Between atoms other than H it is O–O at 2.60 Å.", "The formation energy is relative to N₂ molecules, H₂ molecules, hcp Sc (ferromagnetic in r²SCAN+rVV10, unlike the real metal; the moments lower that metal by about 40 meV per Sc atom), graphite and O₂ molecules.", "No moments survive from a start with parallel spins.", "The band gap is indirect, from a point near k = (0.21, 0.44, 0.43) to the zone-boundary point k = (0.5, 0.5, 0). The least direct gap lies at a point near k = (0.32, 0.44, 0.15). Here k is in the reciprocal axes of the conventional cell."]}, "run_times": {"relaxation_and_ground_state": ["The learned potential PET-MAD, first guess at the structure, which DFT may not use (68 atoms): 25 s on 4 vCPUs (Intel Xeon).", "r²SCAN+rVV10 single point, 2 runs (68 atoms, 18 k-points, spin-polarised): 17 to 24 s each on 16 vCPUs.", "r²SCAN+rVV10 relaxation, 3 runs (68 atoms): from 20 s (72 k-points, 2 steps) to 66 s (18 k-points, 12 steps) on 16 vCPUs, summing to 1.9 min.", "r²SCAN+rVV10 single point with band energies, 3 runs (68 atoms, 18 k-points): from 16 s (bands at 52 k-points) to 30 s (bands at 95 k-points) on 16 vCPUs, summing to 69 s.", "Together these used 61 vCPU-minutes."]}}